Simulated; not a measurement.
{"formula": "RbCu2H3Se2O10", "space_group": "C2/m", "property": "magnetic ordering temperature, exchange couplings and magnons", "method": {"name": "r²SCAN+U (U = 3 eV on Cu) fit to collinear orders' energies, with a classical Monte Carlo", "program": "The DFT code and UppASD 6.0.2", "known_error": "Our tests had too few crystals with such spins to give its error."}, "notes": ["These values belong to the calculated collinear order, which may well not be the real one, and another order would have others.", "The couplings are from the energies of collinear orders, with the relaxed crystal held. 14 runs were made, in cells of up to 36 atoms. The k-meshes have 24 to 48 points.", "Without a U, this fit gave KCuF₃ five times its measured temperature, so with spins on Cu its temperatures may be far too high.", "The model leaves out anisotropy, which can hold a collinear order against a small gain.", "The Curie–Weiss temperature is much rougher than an ordering temperature, and can have the wrong sign where couplings compete.", "A coupling's neighbours are the number of such pairs that an atom of its first site has, on average.", "With the same couplings, quantum spins S would have mean-field and Curie–Weiss temperatures (S + 1)/S times as large as these classical ones.", "With a U the couplings and magnons may still be too strong. Classical spins order too low, which can hide that in the temperature.", "The remaining notes are on the crystal's structure and ground state.", "In our tests on ten oxides and oxychlorides of divalent Cu, the gap in r²SCAN with a U missed measured ones by 0.4 eV on average, and was from 1.0 too narrow to 0.4 too wide.", "r²SCAN+U can choose the wrong magnetic order, or give one to a crystal that really has none."], "caution": "The crystal's structure or ground state is in some doubt; see the notes after the results.", "values": {"curie_temperature_K": null, "mean_field_temperature_K": null, "curie_weiss_temperature_K": 2.6, "model_keeps_the_order": false, "magnon_bandwidth_meV": null, "mean_spins_with_what_they_induce_μB": {"Cu": 1.0}, "chief_couplings": [{"pair": "Cu–Cu", "distance_Å": 3.24, "neighbours": 2, "J_meV": 0.24}, {"pair": "Cu–Cu", "distance_Å": 4.57, "neighbours": 2, "J_meV": -0.15}, {"pair": "Cu–Cu", "distance_Å": 5.6, "neighbours": 2, "J_meV": 0.14}, {"pair": "Cu–Cu", "distance_Å": 5.6, "neighbours": 2, "J_meV": 0.12}, {"pair": "Cu–Cu", "distance_Å": 6.48, "neighbours": 2, "J_meV": 0.01}, {"pair": "Cu–Cu", "distance_Å": 7.33, "neighbours": 2, "J_meV": -0.03}]}, "structure": {"cell": {"a": 9.136, "b": 6.482, "c": 8.059, "beta": 115.81}, "sites": [["Rb", "2a", 0, 0, 0], ["Cu", "4f", 0.25, 0.25, 0.5], ["H", "2c", 0, 0, 0.5], ["H", "4i", 0.1895, 0, 0.6993], ["Se", "4i", 0.4308, 0, 0.2235], ["O", "4i", 0.1486, 0, 0.566], ["O", "4i", 0.3161, 0, 0.3349], ["O", "4i", 0.3212, 0, 1.0025], ["O", "8j", 0.0465, 0.2893, 0.2826]], "relaxed_in": "r²SCAN+U (U = 3 eV on Cu)", "starting_structure": "a calculated one from the Materials Project"}, "ground_state": {"method": "r²SCAN+U", "program": "dft", "energy_above_hull_meV_per_atom": 0, "magnetic_order": "ferromagnetic", "kind_of_order_is_decided_in_this_method": false}, "notes_on_the_results": {"notes": ["They are fitted to E = −Σ J e·e over pairs of unit vectors, so a positive J favours parallel spins. There are 6 couplings, out to 7.3 Å, which take in those of longer bonds. The fit misses the energies by 0.00 meV per spin, where those energies span 1.0 meV per spin.", "All of one atom's couplings add up to: Cu +0.67 meV.", "Cooled in UppASD, the model ends in another collinear order, 0.06 meV per spin below this order. That gain is 15.0% of the cooled state's energy. In that state the Cu–Cu pairs at 7.33 Å that are parallel in this order have a mean cosine of −1.00.", "In a classical Monte Carlo (UppASD) the cooled state orders at 1.9 K, against 3.0 K in mean field. Since that state isn't the collinear order that was calculated, neither of its temperatures is given as a value.", "The remaining notes are on the crystal's structure and ground state.", "The magnetic order is undecided, since the lowest states are too close to rank with confidence.", "The gap depends on the order: in r²SCAN+U and on the same k-points, another state, with opposed spins and no net moment, has a gap that is 0.26 eV wider."]}, "run_times": {"this_property": ["r²SCAN+U single point, 13 runs (spin-polarised): from 5 s (18 atoms, 48 k-points) to 39 s (36 atoms, 24 k-points) on 16 vCPUs, summing to 3.1 min.", "r²SCAN+U single point (18 atoms, 48 k-points, spin-polarised): 38 s on 4 vCPUs (Intel Xeon).", "UppASD, classical Heisenberg Monte Carlo temperature scan with the model's ground state (2 spins and 12 couplings per cell, supercells of some thousands of spins): 32 s on 16 vCPUs (AMD EPYC).", "Together these used 60 vCPU-minutes."]}}